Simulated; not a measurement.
{"formula": "CsAl(SO4)2", "space_group": "P-3m1", "property": "refractive index and optical absorption", "method": {"name": "r²SCAN by independent particles, moved to HSE06's gap, without excitons, local fields, phonons or spin–orbit coupling", "program": "dft", "known_error": "In our tests on 54 crystals with direct gaps over 1.2 eV, it missed the refractive index measured below the gap by 3% on average, while Abbe numbers were about a quarter too high, and absorption near the edge was often only half the measured."}, "notes": ["The onsets share the error of HSE06's gap. In our tests on 19 crystals other than halides to which it gave over 6 eV, HSE06 missed the measured gap, mostly an edge of absorption, by 0.65 eV on average, and was usually too narrow.", "The remaining notes are on the crystal's structure and ground state.", "The gap in r²SCAN is typically 20 to 30% too narrow, by our tests."], "values": {"refractive_index_at_long_wavelengths": 1.54, "electronic_permittivity": 2.36, "refractive_index_at_589_nm": 1.54, "refractive_index_at_589_nm_by_polarisation": {"across c": 1.54, "along c": 1.55}, "birefringence_at_long_wavelengths": 0.007, "birefringence_at_589_nm": 0.007, "abbe_number": 87, "onset_of_direct_absorption_at_1_per_μm_eV": 9.0, "onset_above_band_gap_eV": 1.44, "onset_of_direct_absorption_at_10_per_μm_eV": 9.66, "direct_absorption_at_589_nm_per_μm": 0, "efficiency_of_an_ideal_solar_cell_0.5_μm_thick_by_direct_absorption_percent": 0.0}, "structure": {"cell": {"a": 5.01, "c": 8.535}, "sites": [["Cs", "1a", 0, 0, 0], ["Al", "1b", 0, 0, 0.5], ["S", "2d", "1/3", "2/3", 0.3111], ["O", "2d", "1/3", "2/3", 0.1412], ["O", "6i", 0.1731, 0.8269, 0.3687]], "relaxed_in": "r²SCAN", "starting_structure": "a calculated one from the Materials Cloud three-dimensional crystals database, as copied in the data set Massive Atomic Diversity"}, "ground_state": {"method": "r²SCAN", "program": "dft", "energy_above_hull_meV_per_atom": 31, "magnetic_order": "none"}, "notes_on_the_results": {"notes": ["Every transition is moved up by 1.16 eV, which makes the least direct gap 7.57 eV, as in HSE06. That is also its band gap.", "The transition across r²SCAN's least direct gap, at Γ, is forbidden or nearly so: its Kane energy 2|p|²/m is under 0.01 eV. The first transition at that point whose mean Kane energy is 1 eV or more lies 1.97 eV higher.", "Direct absorption that is under 1 per μm, but can still matter in a thick piece, begins at the least direct gap of 7.57 eV.", "Some polarisation reaches 1 per μm at 8.80 eV, and at 9.09 eV all of them do, a spread of 0.29 eV. By axis, it is first reached at 8.80 eV across c and 9.09 eV along c. In between, the strongest absorption falls back to 1.1 per μm, at 8.95 eV.", "Up to 15 eV, the mean ε₂, smoothed, has peaks of 2.6 at 11.7 eV and 3.3 at 14.3 eV.", "The remaining notes are on the crystal's structure and ground state.", "The crystal lies 31 meV per atom above another structure of this formula, one from OQMD in space group P-3."]}, "run_times": {"this_property": ["HSE06 single point with band energies (12 atoms, 36 k-points, bands at 3 k-points): 14 s on 16 vCPUs (AMD EPYC).", "r²SCAN single point with independent-particle optics, 2 runs (12 atoms, 144 k-points): 9 s (1 k-point for the optics, 27 empty bands) and 5.8 min (42 empty bands) on 4 vCPUs (AMD EPYC).", "Together these used 28 vCPU-minutes."]}}